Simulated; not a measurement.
{"formula": "Cs2RbAsCl6", "space_group": "Fm-3m", "property": "spin–orbit splittings at the band edges", "method": {"name": "r²SCAN with spin–orbit coupling", "program": "dft", "known_error": "In our tests on 11 semiconductors with no atom heavier than tellurium, r²SCAN's split-off energies were typically 5% under the measured ones (in Carrier and Wei, arXiv:cond-mat/0403409), while its gaps are usually too narrow, and its spin splittings have had only one test against measurement (Sakano et al., arXiv:1205.3005)."}, "notes": ["The bands, and so the gap, were made self-consistent with spin–orbit coupling, with no atom moved.", "The crystal has an inversion, which with time reversal keeps every level twofold, so no band's spins are split.", "The remaining notes are on the crystal's structure and ground state.", "The gap of a halide in r²SCAN+rVV10 is typically 25 to 35% too narrow, by our tests."], "caution": "Some of these results are doubtful; see the notes after them.", "structure": {"cell": {"a": 11.025}, "sites": [["Cs", "8c", 0.25, 0.25, 0.25], ["Rb", "4a", 0, 0, 0], ["As", "4b", 0.5, 0.5, 0.5], ["Cl", "24e", 0.2747, 0, 0]], "relaxed_in": "r²SCAN+rVV10", "starting_structure": "a calculated one from the Open Quantum Materials Database"}, "values": {"r²SCAN_gap_without_the_coupling_eV": 3.68, "r²SCAN_gap_with_the_coupling_eV": 3.64, "valence_top_at": "L", "conduction_bottom_at": "L", "valence_spin_splitting_meV": 0, "valence_spin_splitting_coefficient_α_eV_Å": 0, "conduction_spin_splitting_meV": 0, "conduction_spin_splitting_coefficient_α_eV_Å": 0}, "ground_state": {"method": "r²SCAN+rVV10", "program": "dft", "energy_above_hull_meV_per_atom": 54, "magnetic_order": "none"}, "notes_on_the_results": {"notes": ["Without the coupling, the conduction edge at L has three levels within 425 meV. With it, the second pair of levels there lies 408 meV higher than the first, and the third 539 meV higher. The closest fit to one threefold level has a split-off energy of 242 meV. That doesn't count as a value, since levels so far apart may be unrelated, and fit by chance.", "Without the coupling, the valence edge isn't a threefold level that lies clear of the other bands, so it gets no split-off energy."]}, "run_times": {"this_property": ["r²SCAN single point, 2 runs (10 atoms): 7 s (3×3×3 k-mesh) and 10 s (5×5×5 k-mesh) on 4 vCPUs (Intel Xeon).", "r²SCAN single point with band energies, 2 runs (10 atoms, 3×3×3 k-mesh): 9 s (bands at 3 k-points) and 14 s (bands at 21 k-points) on 4 vCPUs (Intel Xeon).", "r²SCAN+SOC single point with band energies (10 atoms, 3×3×3 k-mesh, with a search for the band edges over many further k-points): 4 s on 16 vCPUs (AMD EPYC).", "Together these used 3.7 vCPU-minutes."]}}